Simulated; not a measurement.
{"formula": "AgPbF4", "space_group": "I4/mcm", "property": "effective masses", "method": {"name": "r²SCAN without spin–orbit coupling or phonons, as the bare bands' conductivity masses, averaged over each edge's carriers at 300 K", "program": "The DFT code and BoltzTraP2 26.3.1", "known_error": "We have no test on magnets or on bands as narrow as its holes', whose masses depend strongly on the functional, and whose real carriers often hop as small polarons."}, "notes": ["A carrier's mass is the harmonic mean over directions.", "The distance to the next band is the least at one k-point, among the states within 0.1 eV of the edge.", "The masses are averaged over magnetic domains.", "Spin–orbit coupling on its heavy atoms can change the masses markedly.", "The moments are held in their order, which a real crystal may have lost at 300 K. Another order, even of nearly the same energy, can halve or double a heavy mass.", "The remaining notes are on the crystal's structure and ground state.", "r²SCAN can choose the wrong magnetic order, or give one to a crystal that really has none."], "caution": "Some of these results are doubtful; see the notes after them.", "values": {"electron_mass_mₑ": 2.9, "electron_masses_by_direction_mₑ": {"in the ab plane": 3.9, "along c": 2.0}, "electron_density_of_states_mass_mₑ": 2.7, "effective_density_of_conduction_states_at_300_K_per_cm3": 1.1e+20, "distance_to_the_next_conduction_band_of_its_spin_eV": 0.05, "hole_mass_mₑ": 4.0, "hole_masses_by_direction_mₑ": {"in the ab plane": 3.8, "along c": 4.4}, "hole_density_of_states_mass_mₑ": 6.0, "effective_density_of_valence_states_at_300_K_per_cm3": 3.7e+20, "distance_to_the_next_valence_band_of_its_spin_eV": 0.0}, "structure": {"cell": {"a": 5.794, "c": 11.323}, "sites": [["Ag", "4d", 0, 0.5, 0], ["Pb", "4a", 0, 0, 0.25], ["F", "16l", 0.1869, 0.6869, 0.1271]], "relaxed_in": "r²SCAN", "starting_structure": "a calculated one, made by putting other elements into a structure from the Materials Project or the Crystallography Open Database and relaxing it with the learned potential PET-OMat"}, "ground_state": {"method": "r²SCAN", "program": "dft", "energy_above_hull_meV_per_atom": 0, "magnetic_order": "antiferromagnetic"}, "notes_on_the_results": {"notes": ["HSE06 puts a band edge in another valley, so the masses may differ from these.", "The gap of these bands, 0.86 eV, is well under HSE06's, 2.06, so their edges may be other states than the real ones, or have other shapes.", "The magnetic cell is twice as large as the crystal's primitive cell. That folds the bands, so the next band can be the same one, brought from another wavevector.", "The remaining notes are on the crystal's structure and ground state.", "Without a U, the gap in r²SCAN of a compound with moments on an open d shell can be several times too narrow."]}, "run_times": {"this_property": ["r²SCAN single point with band energies, 6 runs (24 atoms, 128 k-points, spin-polarised): from 20 s (bands at 42 k-points) to 2.2 min (bands at 320 k-points) on 16 vCPUs, summing to 5.3 min.", "BoltzTraP2, band interpolation and Boltzmann transport (24 atoms, 12 bands, 493 irreducible k-points): 9 s on 4 vCPUs (AMD EPYC).", "Together these used 86 vCPU-minutes."]}}